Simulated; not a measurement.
{"formula": "CrRu4Al3", "space_group": "I4/mmm", "property": "electric field gradients and quadrupole couplings", "method": {"name": "r²SCAN", "program": "dft", "known_error": "In our tests on 74 crystals, 83 quadrupole couplings of various elements lay typically 10% from the measured ones, and within 25% four times in five, though small ones can be far off."}, "notes": ["The gradients are for atoms at rest. Vzz is the tensor's principal value of largest size. A coupling is the size of eQVzz/h, for the isotope's tabulated quadrupole moment Q (Stone, IAEA, INDC(NDS)-0833, 2021). A site's number counts its element's sites in the structure's order.", "The remaining notes are on the crystal's structure and ground state.", "r²SCAN puts the magnetic metals Cr, Fe and Co too low in energy beside many of their compounds, so one that has been made can seem unstable, most of all where that element is among its competing phases."], "caution": "Some of these results are doubtful; see the notes after them.", "values": {"sites": {"Cr": {"Vzz_1e21_V_per_m2": 0.33, "asymmetry": 0.0, "isotope": "53Cr", "quadrupole_coupling_size_MHz": 1.21, "highest_NQR_line_MHz": 0.607}, "Ru": {"Vzz_1e21_V_per_m2": 3.06, "asymmetry": 0.41, "isotope": "101Ru", "quadrupole_coupling_size_MHz": 34.1, "highest_NQR_line_MHz": 9.91}, "Al1": {"Vzz_1e21_V_per_m2": 0.16, "asymmetry": 0.0, "Vzz_axis": "along c", "isotope": "27Al", "quadrupole_coupling_size_MHz": 0.553, "highest_NQR_line_MHz": 0.166}, "Al2": {"Vzz_1e21_V_per_m2": -0.1, "asymmetry": 0.0, "Vzz_axis": "along c", "isotope": "27Al", "quadrupole_coupling_size_MHz": 0.344, "highest_NQR_line_MHz": 0.103}}}, "structure": {"cell": {"a": 4.191, "c": 11.921}, "sites": [["Cr", "2a", 0, 0, 0], ["Ru", "8g", 0, 0.5, 0.1226], ["Al", "2b", 0, 0, 0.5], ["Al", "4e", 0, 0, 0.2513]], "relaxed_in": "r²SCAN", "starting_structure": "a guess, made by putting other elements into another crystal's structure, and relaxing or resizing it with learned potentials"}, "ground_state": {"method": "r²SCAN", "program": "dft", "energy_above_hull_meV_per_atom": 9, "magnetic_order": "none"}, "notes_on_the_results": {"notes": ["By Löwdin's projections, Al1's p orbital along the axis of Vzz holds 0.71 electrons, and the two across it 0.77 each on average; Al2's p orbital along the axis of Vzz holds 0.76 electrons, and the two across it 0.73 each on average. These counts move charge from anions to cations, so they compare only between sites with like neighbours, and to about 0.03 electron. In our tests an imbalance of under 0.2 electron followed the gradient poorly.", "At Cr and Ru, a coarser mesh of k-points may change the gradient by up to a quarter, or by 0.04 × 10²¹ V/m² where it is small."]}, "run_times": {"this_property": ["r²SCAN single point with electric field gradients (8 atoms, 4,000 k-points): 14 s on 16 vCPUs (AMD EPYC).", "r²SCAN single point with electric field gradients (8 atoms, 1,944 k-points): 23 s on 4 vCPUs (AMD EPYC).", "r²SCAN single point (8 atoms, 864 k-points): 17 s on 4 vCPUs (AMD EPYC).", "Together these used 6.4 vCPU-minutes."]}}